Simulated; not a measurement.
{"material": "amorphous B₂O₃ on InAs", "family": "amorphous insulators on silicon, germanium and other cubic channels", "design": {"channel": "InAs", "host": "B", "guest": null, "share": 0.2, "nitrogen": 0}, "what": "one periodic stack of amorphous B₂O₃ and InAs(001), with two interfaces", "formula": "In48As40B78O129", "method": "A stack is periodic, with two abrupt interfaces on InAs(001), and has no native oxide, interlayer, hydrogen or fixed charge. Both of the channel's faces end in In. The insulator has just enough extra anions to take the electrons of the faces' cut bonds. The insulator was melted and quenched between the faces by the learned potential PET-MAD, with every mass set to 25 u, under restraints that keep the channel whole, its back bonds free of anions, the anions apart and the film unpolarised. Then r²SCAN relaxed it for up to about eight steps at one k-point, with the channel's inner planes held, and lined up the two sides by the potentials at their atoms. The insulator's edges are medians over 6 cells of the glass alone, which PET-MAD quenched and r²SCAN relaxed. They are from PBE0 with 1/ε∞ of exact exchange, in one snapshot of PET-MAD's zero-point and 300 K vibrations. The channel's edges are HSE06's at r²SCAN's lattice, with the valence edge raised as spin–orbit coupling raises r²SCAN's. The code is our DFT code, but for the channel's lattice and spin–orbit shift and the glass's ε∞, which are VASP's.", "check_against_measurements": {"summary": "This method failed its check, against internal photoemission from one group on 12 channels and photoemission from seven groups on silicon. Between channels, a change in the insulator's conduction edge over the channel's valence edge was 0.68 eV off (root mean square), where 0.5 was allowed and predicting no change gives 0.70. A change of insulator was 0.69 eV off for electrons, against 0.64, and 0.87 for holes, against 0.92. Without silica, both were about twice as far off as predicting no change. Against internal photoemission, the conduction edges of insulators other than silica lay 0.5 eV too low on silicon, on average, and 0.5 eV too high on germanium. Barriers for holes were 0.7 eV too high on average, and Al₂O₃'s and HfO₂'s on silicon 0.9 to 2.3 eV too high. Nine of the alloy channels weren't compared, SiGe among them. The channel's gap, which the barrier for electrons subtracts, is unchecked, as are the density, the permittivity and the bonds.", "properties": {}}, "caveats": ["The potential feels no long-range field, and it sets where the ions near the interface end up, and so the interface's dipole. Melting eight pairs again in r²SCAN moved their mean barriers by up to 0.7 eV, and the standard errors leave that out.", "A stack has a gap if r²SCAN gives it over 0.3 eV at its one k-point. The others are averaged in, and the mean is unsound if they are the majority.", "By our own rule, a cell is partly crystallised if its cations' strongest Bragg peak is over half a perfect crystal's. Glassy ones have 0.15 to 0.4 of it, and some lie between.", "The hybrid's gaps of these glasses can miss those of real films by about 2 eV either way. Silica's is 9.9 eV against a measured 8.9 (Afanas'ev and Stesmans, 2000)."], "this_stack": {"electron_barrier_ev": 5.05, "hole_barrier_ev": 5.097, "r2scan_gap_at_one_k_point_ev": 1.391}, "mean_of_all_stacks": {"electron_barrier_ev": 5.715, "hole_barrier_ev": 4.433, "percent_with_a_gap": 90.0}, "partly_crystallised": false, "strongest_bragg_peak_of_the_cations": 0.102, "mean_atom_of_the_channel_faces": {"bonds_to_insulator_anions": 2.562, "bonds_to_insulator_cations": 0.0, "bonds_along_the_face": 0.0, "share_with_under_four_bonds": 0.0}, "largest_force_left_ev_angstrom": 0.243, "quench_ps": 14.1, "structure_from_learned_potential": {"lattice_angstrom": [[12.219, 0.0, 0.0], [0.0, 12.219, 0.0], [0.0, 0.0, 36.309]], "sites_fractional": [["In", 0.9969, 0.991, 0.4149], ["In", 0.2651, 0.2714, 0.4163], ["In", 0.9793, 0.4806, 0.4182], ["In", 0.2248, 0.707, 0.4157], ["In", 0.5416, 0.0208, 0.4188], ["In", 0.7584, 0.2863, 0.4198], ["In", 0.5168, 0.4624, 0.4285], ["In", 0.767, 0.7621, 0.4177], ["As", 0.1233, 0.3748, 0.3762], ["As", 0.3829, 0.1237, 0.381], ["As", 0.1278, 0.8651, 0.3765], ["As", 0.3833, 0.6059, 0.3822], ["As", 0.6238, 0.3773, 0.3728], ["As", 0.8681, 0.1276, 0.3803], ["As", 0.6327, 0.8758, 0.3755], ["As", 0.8759, 0.6242, 0.3772], ["In", 0.9972, 0.2432, 0.3371], ["In", 0.2511, 0.9996, 0.3372], ["In", 0.9995, 0.7495, 0.3348], ["In", 0.2531, 0.5019, 0.3363], ["In", 0.498, 0.2474, 0.3351], ["In", 0.7542, 0.004, 0.3352], ["In", 0.4938, 0.7446, 0.3382], ["In", 0.7503, 0.5037, 0.3346], ["As", 0.125, 0.125, 0.2945], ["As", 0.375, 0.375, 0.2945], ["As", 0.125, 0.625, 0.2945], ["As", 0.375, 0.875, 0.2945], ["As", 0.625, 0.125, 0.2945], ["As", 0.875, 0.375, 0.2945], ["As", 0.625, 0.625, 0.2945], ["As", 0.875, 0.875, 0.2945], ["In", 0.0, 0.0, 0.2524], ["In", 0.25, 0.25, 0.2524], ["In", 0.0, 0.5, 0.2524], ["In", 0.25, 0.75, 0.2524], ["In", 0.5, 0.0, 0.2524], ["In", 0.75, 0.25, 0.2524], ["In", 0.5, 0.5, 0.2524], ["In", 0.75, 0.75, 0.2524], ["As", 0.125, 0.375, 0.2103], ["As", 0.375, 0.125, 0.2103], ["As", 0.125, 0.875, 0.2103], ["As", 0.375, 0.625, 0.2103], ["As", 0.625, 0.375, 0.2103], ["As", 0.875, 0.125, 0.2103], ["As", 0.625, 0.875, 0.2103], ["As", 0.875, 0.625, 0.2103], ["In", 0.0, 0.25, 0.1683], ["In", 0.25, 0.0, 0.1683], ["In", 0.0, 0.75, 0.1683], ["In", 0.25, 0.5, 0.1683], ["In", 0.5, 0.25, 0.1683], ["In", 0.75, 0.0, 0.1683], ["In", 0.5, 0.75, 0.1683], ["In", 0.75, 0.5, 0.1683], ["As", 0.125, 0.125, 0.1262], ["As", 0.375, 0.375, 0.1262], ["As", 0.125, 0.625, 0.1262], ["As", 0.375, 0.875, 0.1262], ["As", 0.625, 0.125, 0.1262], ["As", 0.875, 0.375, 0.1262], ["As", 0.625, 0.625, 0.1262], ["As", 0.875, 0.875, 0.1262], ["In", 0.0093, 0.9954, 0.0834], ["In", 0.2571, 0.2412, 0.0836], ["In", 0.9993, 0.5011, 0.085], ["In", 0.2411, 0.7599, 0.0843], ["In", 0.4891, 0.0099, 0.0843], ["In", 0.7499, 0.2508, 0.0855], ["In", 0.4995, 0.5023, 0.0852], ["In", 0.7477, 0.7508, 0.0841], ["As", 0.124, 0.3733, 0.0444], ["As", 0.358, 0.108, 0.0385], ["As", 0.1451, 0.8928, 0.0374], ["As", 0.3773, 0.6354, 0.0455], ["As", 0.6238, 0.3751, 0.0447], ["As", 0.8809, 0.131, 0.0453], ["As", 0.6171, 0.879, 0.0439], ["As", 0.8701, 0.619, 0.0413], ["In", 0.9892, 0.2669, 0.0013], ["In", 0.2688, 0.9248, 0.9536], ["In", 0.99, 0.7736, 0.0127], ["In", 0.2665, 0.4916, 0.0094], ["In", 0.4963, 0.2392, 0.0079], ["In", 0.7472, 0.0086, 0.0082], ["In", 0.5092, 0.7432, 0.0013], ["In", 0.7502, 0.4847, 0.0006], ["B", 0.2176, 0.1198, 0.5932], ["O", 0.172, 0.779, 0.4653], ["O", 0.3852, 0.4524, 0.8196], ["B", 0.6998, 0.9612, 0.5963], ["O", 0.3129, 0.7874, 0.8026], ["O", 0.5831, 0.9936, 0.8145], ["O", 0.2287, 0.1917, 0.9486], ["B", 0.2539, 0.5953, 0.515], ["O", 0.6196, 0.6409, 0.9771], ["O", 0.0876, 0.9283, 0.5417], ["B", 0.5628, 0.8142, 0.6117], ["O", 0.7706, 0.0757, 0.9505], ["O", 0.7311, 0.264, 0.9376], ["O", 0.1075, 0.5845, 0.7527], ["O", 0.5456, 0.7556, 0.5799], ["B", 0.1511, 0.1598, 0.6562], ["O", 0.2953, 0.8439, 0.5119], ["O", 0.9881, 0.9522, 0.4855], ["B", 0.9028, 0.8761, 0.9539], ["B", 0.2937, 0.2352, 0.501], ["B", 0.3762, 0.3502, 0.9542], ["O", 0.0581, 0.9599, 0.8427], ["O", 0.8595, 0.3571, 0.9763], ["O", 0.1362, 0.8245, 0.7808], ["B", 0.201, 0.5071, 0.6606], ["B", 0.0438, 0.5704, 0.7828], ["O", 0.9193, 0.7737, 0.501], ["B", 0.5291, 0.8095, 0.6761], ["B", 0.4558, 0.1392, 0.5064], ["O", 0.4948, 0.7976, 0.6406], ["O", 0.0549, 0.8444, 0.8941], ["O", 0.8034, 0.6794, 0.7579], ["O", 0.036, 0.1873, 0.956], ["B", 0.9674, 0.2182, 0.6491], ["B", 0.46, 0.8385, 0.9241], ["B", 0.9054, 0.6625, 0.4987], ["O", 0.1607, 0.5257, 0.695], ["O", 0.5131, 0.9112, 0.7619], ["O", 0.1204, 0.08, 0.5029], ["B", 0.5509, 0.0327, 0.5579], ["O", 0.8439, 0.0942, 0.8892], ["O", 0.3807, 0.8824, 0.9007], ["B", 0.0875, 0.5918, 0.4754], ["B", 0.6729, 0.6619, 0.68], ["O", 0.6904, 0.7465, 0.4665], ["O", 0.4729, 0.2917, 0.6575], ["B", 0.5275, 0.908, 0.799], ["B", 0.7406, 0.6547, 0.535], ["O", 0.1434, 0.5899, 0.5079], ["O", 0.4685, 0.0137, 0.5835], ["O", 0.5759, 0.4523, 0.8034], ["B", 0.4032, 0.2097, 0.796], ["B", 0.2836, 0.0758, 0.8307], ["O", 0.4931, 0.8232, 0.8209], ["B", 0.3353, 0.1568, 0.9474], ["B", 0.6646, 0.5122, 0.8131], ["B", 0.5464, 0.2644, 0.6307], ["O", 0.2455, 0.1601, 0.6763], ["B", 0.2685, 0.5038, 0.9282], ["O", 0.9376, 0.3221, 0.6401], ["O", 0.3481, 0.1507, 0.5168], ["B", 0.4171, 0.2034, 0.7274], ["O", 0.4276, 0.6425, 0.8241], ["O", 0.8813, 0.3646, 0.9112], ["O", 0.3099, 0.342, 0.5098], ["O", 0.3597, 0.1557, 0.8256], ["O", 0.6421, 0.1487, 0.4396], ["B", 0.8221, 0.1108, 0.6169], ["O", 0.8242, 0.6093, 0.5164], ["O", 0.1504, 0.3532, 0.5936], ["B", 0.707, 0.172, 0.9565], ["O", 0.9845, 0.7959, 0.9514], ["O", 0.3022, 0.9975, 0.8575], ["O", 0.4729, 0.8745, 0.6999], ["B", 0.2697, 0.7796, 0.542], ["B", 0.205, 0.8, 0.8093], ["O", 0.4227, 0.8241, 0.9593], ["O", 0.9741, 0.6012, 0.4769], ["B", 0.4726, 0.8422, 0.7359], ["B", 0.9345, 0.8552, 0.4764], ["O", 0.8892, 0.3624, 0.4414], ["B", 0.3248, 0.7124, 0.7364], ["O", 0.7937, 0.0051, 0.6103], ["B", 0.9293, 0.0305, 0.7636], ["B", 0.5803, 0.2245, 0.4585], ["O", 0.5333, 0.0852, 0.5253], ["O", 0.3341, 0.4099, 0.9264], ["O", 0.761, 0.1948, 0.6032], ["O", 0.9698, 0.6504, 0.7915], ["O", 0.8602, 0.8834, 0.9883], ["O", 0.3268, 0.5295, 0.4967], ["B", 0.3303, 0.4239, 0.4845], ["O", 0.7804, 0.325, 0.8556], ["B", 0.828, 0.7003, 0.7216], ["B", 0.599, 0.6823, 0.4631], ["O", 0.0599, 0.2065, 0.6706], ["B", 0.4849, 0.3544, 0.689], ["O", 0.361, 0.3969, 0.449], ["B", 0.1826, 0.9338, 0.5628], ["B", 0.7203, 0.6981, 0.8377], ["B", 0.8234, 0.1713, 0.7936], ["O", 0.3434, 0.3917, 0.5984], ["O", 0.4946, 0.7275, 0.4675], ["B", 0.189, 0.5691, 0.7279], ["B", 0.3498, 0.1205, 0.6708], ["O", 0.4502, 0.3102, 0.7216], ["O", 0.1897, 0.0724, 0.8109], ["O", 0.127, 0.5111, 0.6324], ["B", 0.7804, 0.354, 0.8183], ["O", 0.9089, 0.771, 0.7119], ["B", 0.5451, 0.5173, 0.6557], ["O", 0.6357, 0.3287, 0.6244], ["O", 0.053, 0.4804, 0.8046], ["O", 0.6098, 0.5779, 0.4516], ["O", 0.3739, 0.0552, 0.9481], ["O", 0.392, 0.3851, 0.9895], ["O", 0.2182, 0.2163, 0.4725], ["O", 0.6502, 0.8826, 0.617], ["O", 0.8018, 0.3854, 0.5983], ["B", 0.9624, 0.8595, 0.7262], ["O", 0.7653, 0.4631, 0.8101], ["O", 0.4192, 0.1265, 0.7], ["O", 0.6117, 0.3302, 0.4578], ["O", 0.4816, 0.1915, 0.474], ["O", 0.9116, 0.1267, 0.639], ["B", 0.0804, 0.809, 0.9282], ["O", 0.5624, 0.8168, 0.9123], ["O", 0.1306, 0.0198, 0.9522], ["O", 0.1271, 0.5671, 0.4412], ["B", 0.0338, 0.4647, 0.8414], ["O", 0.494, 0.0154, 0.8728], ["B", 0.1308, 0.13, 0.9521], ["O", 0.2452, 0.5764, 0.8316], ["B", 0.9074, 0.385, 0.61], ["O", 0.5292, 0.4562, 0.6876], ["O", 0.9042, 0.9418, 0.7423], ["O", 0.6537, 0.6154, 0.8262], ["B", 0.2576, 0.3209, 0.5934], ["O", 0.2297, 0.8343, 0.5718], ["O", 0.7731, 0.6435, 0.6947], ["B", 0.2682, 0.8208, 0.4761], ["O", 0.6867, 0.7638, 0.8663], ["B", 0.8221, 0.3317, 0.9409], ["O", 0.0947, 0.5148, 0.8682], ["O", 0.8767, 0.9369, 0.9242], ["B", 0.1449, 0.1258, 0.4697], ["B", 0.3543, 0.558, 0.8249], ["B", 0.6499, 0.5922, 0.9443], ["B", 0.7335, 0.3018, 0.6084], ["B", 0.6284, 0.7124, 0.5606], ["O", 0.476, 0.2917, 0.8021], ["O", 0.4314, 0.7392, 0.7439], ["B", 0.4602, 0.8319, 0.4611], ["O", 0.6291, 0.627, 0.5349], ["O", 0.2506, 0.7933, 0.7276], ["O", 0.6364, 0.1544, 0.9844], ["O", 0.1445, 0.1161, 0.6215], ["B", 0.0945, 0.868, 0.8602], ["O", 0.6269, 0.5923, 0.6548], ["O", 0.3793, 0.0714, 0.6382], ["O", 0.5303, 0.1722, 0.6106], ["B", 0.872, 0.3609, 0.874], ["O", 0.6669, 0.0854, 0.8653], ["O", 0.6263, 0.6329, 0.9097], ["O", 0.517, 0.9245, 0.4634], ["O", 0.229, 0.0302, 0.5718], ["O", 0.7938, 0.2793, 0.7911], ["O", 0.7116, 0.5009, 0.9466], ["B", 0.5813, 0.0305, 0.8501], ["O", 0.4144, 0.2428, 0.9487], ["B", 0.4567, 0.0867, 0.6118], ["O", 0.8996, 0.8572, 0.4406], ["B", 0.3752, 0.4617, 0.6257], ["O", 0.0222, 0.0385, 0.7839], ["B", 0.8636, 0.6818, 0.7897], ["O", 0.2939, 0.6053, 0.7358], ["O", 0.9561, 0.3913, 0.8512], ["O", 0.4783, 0.5045, 0.6256], ["O", 0.2884, 0.6691, 0.5407], ["O", 0.2792, 0.2128, 0.5864], ["B", 0.4103, 0.7489, 0.8157], ["O", 0.2183, 0.5382, 0.9586], ["O", 0.348, 0.8368, 0.4495], ["O", 0.858, 0.1174, 0.763], ["O", 0.1661, 0.7961, 0.8444], ["O", 0.8233, 0.1151, 0.826], ["O", 0.2635, 0.5607, 0.8955], ["B", 0.6234, 0.7358, 0.8957], ["B", 0.8313, 0.0374, 0.9206], ["O", 0.3839, 0.1706, 0.7615], ["B", 0.3953, 0.9673, 0.8756], ["O", 0.3095, 0.4876, 0.6554], ["O", 0.0736, 0.8644, 0.7211], ["B", 0.4793, 0.4012, 0.8084], ["B", 0.0901, 0.0195, 0.8126], ["O", 0.7407, 0.7387, 0.5612], ["O", 0.8174, 0.7217, 0.8214], ["O", 0.1142, 0.1014, 0.4359], ["O", 0.6182, 0.7552, 0.6904], ["O", 0.6555, 0.9999, 0.5641], ["B", 0.2002, 0.5519, 0.8651], ["O", 0.1766, 0.7888, 0.9436], ["B", 0.7761, 0.1018, 0.8592], ["B", 0.1546, 0.8262, 0.7431], ["O", 0.9845, 0.4495, 0.5941], ["B", 0.0651, 0.9851, 0.5108], ["B", 0.0902, 0.4397, 0.6067]]}, "structure_after_r2scan": {"lattice_angstrom": [[12.219, 0.0, 0.0], [0.0, 12.219, 0.0], [0.0, 0.0, 36.309]], "sites_fractional": [["In", 0.0004, 0.9959, 0.415], ["In", 0.2645, 0.271, 0.4162], ["In", 0.9811, 0.4813, 0.418], ["In", 0.2221, 0.7106, 0.4161], ["In", 0.5445, 0.0264, 0.4198], ["In", 0.7553, 0.2906, 0.4204], ["In", 0.5148, 0.4693, 0.428], ["In", 0.766, 0.7648, 0.4177], ["As", 0.1242, 0.3755, 0.3762], ["As", 0.384, 0.125, 0.3818], ["As", 0.1275, 0.8675, 0.3765], ["As", 0.3816, 0.6098, 0.383], ["As", 0.6225, 0.3802, 0.3729], ["As", 0.8674, 0.1299, 0.3815], ["As", 0.6316, 0.879, 0.3759], ["As", 0.876, 0.6255, 0.378], ["In", 0.997, 0.2433, 0.3373], ["In", 0.2528, 0.0008, 0.3374], ["In", 0.9994, 0.7499, 0.3351], ["In", 0.2545, 0.5035, 0.3365], ["In", 0.4986, 0.2478, 0.3354], ["In", 0.7558, 0.0052, 0.3356], ["In", 0.4943, 0.7457, 0.3387], ["In", 0.7516, 0.5049, 0.335], ["As", 0.125, 0.125, 0.2945], ["As", 0.375, 0.375, 0.2945], ["As", 0.125, 0.625, 0.2945], ["As", 0.375, 0.875, 0.2945], ["As", 0.625, 0.125, 0.2945], ["As", 0.875, 0.375, 0.2945], ["As", 0.625, 0.625, 0.2945], ["As", 0.875, 0.875, 0.2945], ["In", 0.0, 0.0, 0.2524], ["In", 0.25, 0.25, 0.2524], ["In", 0.0, 0.5, 0.2524], ["In", 0.25, 0.75, 0.2524], ["In", 0.5, 0.0, 0.2524], ["In", 0.75, 0.25, 0.2524], ["In", 0.5, 0.5, 0.2524], ["In", 0.75, 0.75, 0.2524], ["As", 0.125, 0.375, 0.2103], ["As", 0.375, 0.125, 0.2103], ["As", 0.125, 0.875, 0.2103], ["As", 0.375, 0.625, 0.2103], ["As", 0.625, 0.375, 0.2103], ["As", 0.875, 0.125, 0.2103], ["As", 0.625, 0.875, 0.2103], ["As", 0.875, 0.625, 0.2103], ["In", 0.0, 0.25, 0.1683], ["In", 0.25, 0.0, 0.1683], ["In", 0.0, 0.75, 0.1683], ["In", 0.25, 0.5, 0.1683], ["In", 0.5, 0.25, 0.1683], ["In", 0.75, 0.0, 0.1683], ["In", 0.5, 0.75, 0.1683], ["In", 0.75, 0.5, 0.1683], ["As", 0.125, 0.125, 0.1262], ["As", 0.375, 0.375, 0.1262], ["As", 0.125, 0.625, 0.1262], ["As", 0.375, 0.875, 0.1262], ["As", 0.625, 0.125, 0.1262], ["As", 0.875, 0.375, 0.1262], ["As", 0.625, 0.625, 0.1262], ["As", 0.875, 0.875, 0.1262], ["In", 0.0072, 0.9973, 0.083], ["In", 0.2557, 0.2421, 0.0836], ["In", 0.0003, 0.5002, 0.0843], ["In", 0.2429, 0.7577, 0.0836], ["In", 0.4884, 0.0097, 0.0846], ["In", 0.7474, 0.2529, 0.0857], ["In", 0.4999, 0.5011, 0.0852], ["In", 0.7487, 0.7496, 0.0835], ["As", 0.124, 0.3725, 0.0425], ["As", 0.3504, 0.1016, 0.0398], ["As", 0.146, 0.8915, 0.0362], ["As", 0.3747, 0.6287, 0.0443], ["As", 0.6195, 0.3728, 0.0437], ["As", 0.8789, 0.1332, 0.0457], ["As", 0.6131, 0.8756, 0.0438], ["As", 0.8725, 0.6192, 0.0403], ["In", 0.9876, 0.2652, 0.0002], ["In", 0.2386, 0.9015, 0.9584], ["In", 0.9931, 0.7697, 0.0086], ["In", 0.2672, 0.4876, 0.0056], ["In", 0.4863, 0.2355, 0.0091], ["In", 0.7435, 0.0089, 0.0106], ["In", 0.5045, 0.7405, 0.0012], ["In", 0.7483, 0.4853, 0.001], ["B", 0.2038, 0.1132, 0.6002], ["O", 0.1786, 0.7797, 0.4666], ["O", 0.347, 0.4326, 0.813], ["B", 0.699, 0.9721, 0.6023], ["O", 0.2702, 0.7717, 0.7984], ["O", 0.5553, 0.9674, 0.8147], ["O", 0.2046, 0.1681, 0.9548], ["B", 0.2576, 0.5985, 0.5143], ["O", 0.6167, 0.6372, 0.9777], ["O", 0.0848, 0.9251, 0.5408], ["B", 0.5566, 0.8255, 0.6108], ["O", 0.7634, 0.0776, 0.953], ["O", 0.7177, 0.2662, 0.9421], ["O", 0.0657, 0.5686, 0.7551], ["O", 0.5384, 0.7709, 0.5783], ["B", 0.1501, 0.1527, 0.6651], ["O", 0.2984, 0.8512, 0.5126], ["O", 0.9939, 0.9539, 0.4831], ["B", 0.8805, 0.8701, 0.9543], ["B", 0.296, 0.2407, 0.5026], ["B", 0.3586, 0.3251, 0.9526], ["O", 0.0274, 0.9469, 0.8425], ["O", 0.8566, 0.3565, 0.9767], ["O", 0.0917, 0.81, 0.7782], ["B", 0.1676, 0.4992, 0.6632], ["B", 0.0164, 0.5386, 0.7869], ["O", 0.9239, 0.7768, 0.4994], ["B", 0.5043, 0.8206, 0.6749], ["B", 0.4584, 0.1497, 0.5105], ["O", 0.4824, 0.815, 0.6382], ["O", 0.0279, 0.828, 0.8933], ["O", 0.8009, 0.6553, 0.7635], ["O", 0.011, 0.1666, 0.9568], ["B", 0.9683, 0.2183, 0.6586], ["B", 0.4323, 0.8212, 0.9263], ["B", 0.904, 0.6665, 0.4992], ["O", 0.1175, 0.5215, 0.6958], ["O", 0.4794, 0.9015, 0.7601], ["O", 0.1329, 0.0723, 0.5021], ["B", 0.5517, 0.0507, 0.5635], ["O", 0.8155, 0.0868, 0.8894], ["O", 0.352, 0.8559, 0.9017], ["B", 0.0861, 0.5913, 0.4772], ["B", 0.6362, 0.668, 0.6864], ["O", 0.6888, 0.7551, 0.467], ["O", 0.4404, 0.2956, 0.6654], ["B", 0.4931, 0.8901, 0.7973], ["B", 0.7294, 0.6782, 0.5296], ["O", 0.1467, 0.5883, 0.5086], ["O", 0.4669, 0.0272, 0.5878], ["O", 0.5385, 0.4425, 0.8243], ["B", 0.385, 0.1916, 0.8032], ["B", 0.2558, 0.0555, 0.8334], ["O", 0.4513, 0.8045, 0.8169], ["B", 0.3106, 0.1312, 0.9512], ["B", 0.6297, 0.5053, 0.823], ["B", 0.5204, 0.2738, 0.6402], ["O", 0.2443, 0.1489, 0.6851], ["B", 0.2555, 0.4766, 0.9242], ["O", 0.9393, 0.3211, 0.6481], ["O", 0.3514, 0.1618, 0.5213], ["B", 0.4096, 0.1932, 0.7348], ["O", 0.3887, 0.6229, 0.8131], ["O", 0.8733, 0.3463, 0.9116], ["O", 0.3068, 0.3491, 0.5098], ["O", 0.3319, 0.1368, 0.8306], ["O", 0.6398, 0.1577, 0.4408], ["B", 0.8144, 0.1114, 0.6317], ["O", 0.8147, 0.6226, 0.5155], ["O", 0.1286, 0.3458, 0.5945], ["B", 0.6962, 0.1712, 0.9594], ["O", 0.9514, 0.7807, 0.9497], ["O", 0.272, 0.972, 0.8583], ["O", 0.4351, 0.8753, 0.6976], ["B", 0.2716, 0.7834, 0.5417], ["B", 0.1628, 0.7841, 0.8061], ["O", 0.3957, 0.8046, 0.9613], ["O", 0.9732, 0.597, 0.481], ["B", 0.4339, 0.8389, 0.7333], ["B", 0.9371, 0.8577, 0.4747], ["O", 0.8877, 0.3656, 0.4412], ["B", 0.2813, 0.7108, 0.7342], ["O", 0.7926, 0.0098, 0.6187], ["B", 0.9014, 0.0358, 0.765], ["B", 0.578, 0.2329, 0.4603], ["O", 0.5372, 0.0996, 0.5303], ["O", 0.3093, 0.3756, 0.9241], ["O", 0.737, 0.1917, 0.629], ["O", 0.9459, 0.6093, 0.8046], ["O", 0.8563, 0.8872, 0.9902], ["O", 0.3301, 0.5346, 0.4951], ["B", 0.3301, 0.4283, 0.4838], ["O", 0.7507, 0.3148, 0.8605], ["B", 0.795, 0.6927, 0.7285], ["B", 0.5972, 0.6919, 0.4617], ["O", 0.0625, 0.2072, 0.6791], ["B", 0.4552, 0.3547, 0.6978], ["O", 0.3596, 0.3989, 0.4485], ["B", 0.1747, 0.9306, 0.5643], ["B", 0.694, 0.6954, 0.8402], ["B", 0.7888, 0.1683, 0.7961], ["O", 0.3189, 0.3888, 0.6033], ["O", 0.4927, 0.7362, 0.4665], ["B", 0.1455, 0.5622, 0.7293], ["B", 0.3491, 0.1138, 0.6777], ["O", 0.4315, 0.3036, 0.7303], ["O", 0.1636, 0.0577, 0.8125], ["O", 0.1049, 0.5072, 0.632], ["B", 0.7425, 0.3455, 0.8236], ["O", 0.8557, 0.7776, 0.716], ["B", 0.508, 0.5189, 0.6644], ["O", 0.6135, 0.3351, 0.6396], ["O", 0.0335, 0.4393, 0.8027], ["O", 0.6098, 0.5905, 0.4473], ["O", 0.346, 0.0285, 0.95], ["O", 0.3878, 0.3738, 0.9852], ["O", 0.2265, 0.2143, 0.4732], ["O", 0.6496, 0.8843, 0.6179], ["O", 0.7827, 0.3768, 0.6134], ["B", 0.9191, 0.8629, 0.7271], ["O", 0.7277, 0.4552, 0.8162], ["O", 0.4213, 0.1203, 0.7062], ["O", 0.6077, 0.3389, 0.4586], ["O", 0.4825, 0.1976, 0.4773], ["O", 0.9119, 0.1263, 0.6494], ["B", 0.0494, 0.792, 0.9274], ["O", 0.5385, 0.8064, 0.9166], ["O", 0.1029, 0.9986, 0.949], ["O", 0.1219, 0.5723, 0.442], ["B", 0.0145, 0.4204, 0.8396], ["O", 0.4639, 0.9865, 0.8724], ["B", 0.1053, 0.1081, 0.9531], ["O", 0.2099, 0.5577, 0.8281], ["B", 0.8923, 0.377, 0.619], ["O", 0.4934, 0.4589, 0.6965], ["O", 0.8704, 0.9517, 0.7425], ["O", 0.6234, 0.6144, 0.8297], ["B", 0.2361, 0.3155, 0.5972], ["O", 0.2275, 0.8334, 0.5717], ["O", 0.727, 0.6373, 0.7048], ["B", 0.2727, 0.8279, 0.4766], ["O", 0.656, 0.7691, 0.8662], ["B", 0.8144, 0.3264, 0.9427], ["O", 0.0787, 0.4649, 0.8664], ["O", 0.8474, 0.9277, 0.9245], ["B", 0.1542, 0.1237, 0.4696], ["B", 0.3164, 0.5391, 0.8177], ["B", 0.6492, 0.5918, 0.9447], ["B", 0.7134, 0.3001, 0.6273], ["B", 0.6188, 0.735, 0.5561], ["O", 0.4549, 0.2742, 0.8124], ["O", 0.3892, 0.7367, 0.7397], ["B", 0.4609, 0.8427, 0.4616], ["O", 0.6196, 0.6441, 0.5327], ["O", 0.2075, 0.7912, 0.7249], ["O", 0.6237, 0.1489, 0.9862], ["O", 0.1407, 0.1063, 0.6309], ["B", 0.0622, 0.8526, 0.859], ["O", 0.5846, 0.5981, 0.6627], ["O", 0.3768, 0.0699, 0.6441], ["O", 0.5079, 0.1912, 0.6157], ["B", 0.8517, 0.337, 0.8751], ["O", 0.6408, 0.0475, 0.8676], ["O", 0.6242, 0.6328, 0.9102], ["O", 0.5204, 0.9334, 0.4652], ["O", 0.2104, 0.027, 0.5774], ["O", 0.7503, 0.2737, 0.7954], ["O", 0.7151, 0.5033, 0.9464], ["B", 0.5537, 0.9987, 0.851], ["O", 0.3907, 0.2155, 0.9506], ["B", 0.4476, 0.0963, 0.6167], ["O", 0.9001, 0.8599, 0.4393], ["B", 0.3447, 0.4535, 0.6325], ["O", 0.994, 0.0348, 0.7853], ["B", 0.8482, 0.6573, 0.7974], ["O", 0.2486, 0.6042, 0.7361], ["O", 0.9309, 0.3522, 0.8486], ["O", 0.4446, 0.5024, 0.6337], ["O", 0.2927, 0.6738, 0.5391], ["O", 0.2612, 0.2078, 0.5923], ["B", 0.369, 0.7315, 0.8095], ["O", 0.2175, 0.5266, 0.9542], ["O", 0.3497, 0.8511, 0.4498], ["O", 0.835, 0.1265, 0.7652], ["O", 0.127, 0.7785, 0.8413], ["O", 0.7833, 0.1028, 0.8262], ["O", 0.248, 0.5249, 0.89], ["B", 0.6043, 0.7353, 0.8975], ["B", 0.8105, 0.0323, 0.9217], ["O", 0.3777, 0.1532, 0.768], ["B", 0.365, 0.9398, 0.8765], ["O", 0.2749, 0.4705, 0.6619], ["O", 0.0292, 0.8591, 0.7194], ["B", 0.4481, 0.3846, 0.816], ["B", 0.0613, 0.0099, 0.8137], ["O", 0.7267, 0.772, 0.552], ["O", 0.7957, 0.709, 0.8261], ["O", 0.1206, 0.1057, 0.4355], ["O", 0.5931, 0.7705, 0.6913], ["O", 0.6569, 0.025, 0.5723], ["B", 0.1775, 0.5162, 0.8617], ["O", 0.1416, 0.7692, 0.9453], ["B", 0.7448, 0.0809, 0.8602], ["B", 0.1107, 0.8197, 0.7408], ["O", 0.9598, 0.4359, 0.597], ["B", 0.07, 0.9821, 0.5095], ["B", 0.068, 0.4316, 0.6077]]}, "definitions": "The barrier for holes is the channel's valence edge less the insulator's, and that for electrons is the insulator's conduction edge less the channel's. By our own rule, the glass's valence edge passes over one filled level for every 20 anions, which in oxides usually puts it 0.2 to 0.7 eV under the highest, and with nitrogen can put it further. Its conduction edge passes over up to as many empty levels that are spread over fewer than ten atoms.", "run_times": ["r²SCAN and HSE06 on the channel's crystal in our DFT code (8 atoms): 52 s on 16 vCPUs (AMD EPYC).", "melt, quench and vibrations of the glass with PET-MAD, 6 runs (130 atoms): 1,594 to 1,760 s each on 4 vCPUs (Intel Xeon).", "r²SCAN relaxation of the glass in our DFT code, 6 runs (130 atoms): 505 to 1,236 s each on 16 vCPUs (AMD EPYC, Intel Xeon).", "levels of the glass in our DFT code, once with HSE06 and twice with dielectric-dependent PBE0, 6 runs (130 atoms): 222 to 370 s each on 16 vCPUs (AMD EPYC, Intel Xeon).", "melt and quench of the insulator on the channel with PET-MAD, 10 runs (295 atoms): 1,273 to 2,359 s each on 16 vCPUs (AMD EPYC, Intel Xeon).", "r²SCAN relaxation of the stack in our DFT code, 10 runs (295 atoms): 361 to 759 s each on 16 vCPUs (Intel Xeon)."]}